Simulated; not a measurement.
{"material": "amorphous In₂O₃ on GaN", "family": "amorphous insulators on GaN and silicon carbide", "design": {"channel": "GaN", "host": "In", "guest": null, "share": 0.3, "nitrogen": 0}, "what": "one periodic stack of amorphous In₂O₃ and GaN(0001), with two interfaces", "formula": "Ga120In50H18N120O84", "method": "Quenched from the melt with the learned potential PET-MAD, and partly relaxed in r²SCAN with the channel's inner planes held. The barriers use this stack's line-up, HSE06 edges for the channel, and dielectric-dependent PBE0 edges for the vibrating glass. The channel is two mirrored halves, whose backs are capped with hydrogen and face each other across a gap.", "check_against_measurements": {"summary": "Barriers for holes were compared with 18 photoemission values from three groups, mostly of simple oxides on GaN. A change of insulator within one group's values was 0.63 eV off, against 1.03 eV for predicting no change, but among the metal oxides alone it was hardly better than predicting no change. Barriers for electrons failed the same check (1.6 eV off, no better than no change), and oxynitrides, the interface's own dipole and the other properties are unchecked.", "properties": {"barrier for holes": {"bar": "missed, with an error in a change of 0.63 eV, where 0.5 was allowed and predicting no change gives 1.03", "least_change_taken_as_resolved": "0.65 eV"}}, "failed": {"barrier for electrons": "an error in a change of 1.63 eV, against a bar of 0.50 and 1.60 for predicting no change"}}, "known_limit": "Against 12 measured cases on GaN and SiC, ten of this method's conduction edges were within about 0.8 eV, as often high as low. MgO's was about 3 eV too low, and that of an oxide of Al and Ti 1.5 eV too high. So a change in the barrier for electrons between insulators was no better than predicting none.", "caveats": ["By our own rule, a cell is partly crystallised if its cations' strongest Bragg peak is over half a perfect crystal's. Glassy ones have 0.15 to 0.4 of it, and some lie between.", "The hybrid's gaps of these glasses can miss those of real films by about 2 eV either way. Silica's is 9.9 eV against a measured 8.9 (Afanas'ev and Stesmans, 2000), and MgO's barriers on GaN are 2.3 eV for holes and 0.1 for electrons, against a measured 1.2 and 2.8 (Supardan and colleagues, 2019)."], "quench_ps": 13.8, "partly_crystallised": false, "strongest_bragg_peak_of_the_cations": 0.331, "barriers_ev": {"electrons": -1.676, "holes": 0.874}, "r2scan_gap_at_one_k_point_ev": 1.301, "largest_force_left_ev_angstrom": 0.121, "structure_from_learned_potential": {"lattice_angstrom": [[9.567, 5.524, 0.0], [-9.567, 5.524, 0.0], [0.0, 0.0, 47.426]], "sites_fractional": [["Ga", 0.9997, 0.5046, 0.5901], ["Ga", 0.1694, 0.8354, 0.5913], ["Ga", 0.0005, 0.002, 0.5916], ["Ga", 0.1657, 0.3385, 0.5913], ["Ga", 0.3369, 0.672, 0.5911], ["Ga", 0.333, 0.1694, 0.5909], ["Ga", 0.5009, 0.5035, 0.5917], ["Ga", 0.6699, 0.8382, 0.5915], ["Ga", 0.5028, 0.0057, 0.5912], ["Ga", 0.6675, 0.3355, 0.5916], ["Ga", 0.8342, 0.669, 0.5904], ["Ga", 0.8339, 0.1691, 0.5917], ["N", 0.1694, 0.67, 0.5774], ["N", 0.3353, 0.0038, 0.5779], ["N", 0.1663, 0.171, 0.5783], ["N", 0.3343, 0.5033, 0.5779], ["N", 0.5031, 0.8387, 0.5781], ["N", 0.5005, 0.3362, 0.5782], ["N", 0.6673, 0.6697, 0.5781], ["N", 0.8352, 0.0031, 0.5777], ["N", 0.6681, 0.1697, 0.5777], ["N", 0.8325, 0.5024, 0.5773], ["N", 0.002, 0.8355, 0.5779], ["N", 0.9997, 0.3366, 0.5779], ["Ga", 0.1673, 0.6673, 0.5367], ["Ga", 0.3337, 0.0004, 0.5369], ["Ga", 0.1664, 0.1672, 0.5371], ["Ga", 0.3335, 0.5004, 0.537], ["Ga", 0.5005, 0.8341, 0.537], ["Ga", 0.5003, 0.3338, 0.5371], ["Ga", 0.6665, 0.667, 0.537], ["Ga", 0.8336, 0.0004, 0.537], ["Ga", 0.667, 0.167, 0.5369], ["Ga", 0.833, 0.5001, 0.5366], ["Ga", 0.0004, 0.8337, 0.5369], ["Ga", 0.9998, 0.3334, 0.5369], ["N", 0.0, 0.5, 0.5234], ["N", 0.1667, 0.8333, 0.5234], ["N", 0.0, 0.0, 0.5234], ["N", 0.1667, 0.3333, 0.5234], ["N", 0.3333, 0.6667, 0.5234], ["N", 0.3333, 0.1667, 0.5234], ["N", 0.5, 0.5, 0.5234], ["N", 0.6667, 0.8333, 0.5234], ["N", 0.5, 0.0, 0.5234], ["N", 0.6667, 0.3333, 0.5234], ["N", 0.8333, 0.6667, 0.5234], ["N", 0.8333, 0.1667, 0.5234], ["Ga", 0.0, 0.5, 0.4821], ["Ga", 0.1667, 0.8333, 0.4821], ["Ga", 0.0, 0.0, 0.4821], ["Ga", 0.1667, 0.3333, 0.4821], ["Ga", 0.3333, 0.6667, 0.4821], ["Ga", 0.3333, 0.1667, 0.4821], ["Ga", 0.5, 0.5, 0.4821], ["Ga", 0.6667, 0.8333, 0.4821], ["Ga", 0.5, 0.0, 0.4821], ["Ga", 0.6667, 0.3333, 0.4821], ["Ga", 0.8333, 0.6667, 0.4821], ["Ga", 0.8333, 0.1667, 0.4821], ["N", 0.1667, 0.6667, 0.4686], ["N", 0.3333, 1.0, 0.4686], ["N", 0.1667, 0.1667, 0.4686], ["N", 0.3333, 0.5, 0.4686], ["N", 0.5, 0.8333, 0.4686], ["N", 0.5, 0.3333, 0.4686], ["N", 0.6667, 0.6667, 0.4686], ["N", 0.8333, 1.0, 0.4686], ["N", 0.6667, 0.1667, 0.4686], ["N", 0.8333, 0.5, 0.4686], ["N", 0.0, 0.8333, 0.4686], ["N", 1.0, 0.3333, 0.4686], ["Ga", 0.1667, 0.6667, 0.4273], ["Ga", 0.3333, 1.0, 0.4273], ["Ga", 0.1667, 0.1667, 0.4273], ["Ga", 0.3333, 0.5, 0.4273], ["Ga", 0.5, 0.8333, 0.4273], ["Ga", 0.5, 0.3333, 0.4273], ["Ga", 0.6667, 0.6667, 0.4273], ["Ga", 0.8333, 1.0, 0.4273], ["Ga", 0.6667, 0.1667, 0.4273], ["Ga", 0.8333, 0.5, 0.4273], ["Ga", 0.0, 0.8333, 0.4273], ["Ga", 1.0, 0.3333, 0.4273], ["N", 0.0, 0.5, 0.4138], ["N", 0.1667, 0.8333, 0.4138], ["N", 0.0, 0.0, 0.4138], ["N", 0.1667, 0.3333, 0.4138], ["N", 0.3333, 0.6667, 0.4138], ["N", 0.3333, 0.1667, 0.4138], ["N", 0.5, 0.5, 0.4138], ["N", 0.6667, 0.8333, 0.4138], ["N", 0.5, 0.0, 0.4138], ["N", 0.6667, 0.3333, 0.4138], ["N", 0.8333, 0.6667, 0.4138], ["N", 0.8333, 0.1667, 0.4138], ["Ga", 0.0, 0.5, 0.3726], ["Ga", 0.1667, 0.8333, 0.3726], ["Ga", 0.0, 0.0, 0.3726], ["Ga", 0.1667, 0.3333, 0.3726], ["Ga", 0.3333, 0.6667, 0.3726], ["Ga", 0.3333, 0.1667, 0.3726], ["Ga", 0.5, 0.5, 0.3726], ["Ga", 0.6667, 0.8333, 0.3726], ["Ga", 0.5, 0.0, 0.3726], ["Ga", 0.6667, 0.3333, 0.3726], ["Ga", 0.8333, 0.6667, 0.3726], ["Ga", 0.8333, 0.1667, 0.3726], ["N", 0.1667, 0.6667, 0.3591], ["N", 0.3333, 1.0, 0.3591], ["N", 0.1667, 0.1667, 0.3591], ["N", 0.3333, 0.5, 0.3591], ["N", 0.5, 0.8333, 0.3591], ["N", 0.5, 0.3333, 0.3591], ["N", 0.6667, 0.6667, 0.3591], ["N", 0.8333, 1.0, 0.3591], ["N", 0.6667, 0.1667, 0.3591], ["N", 0.8333, 0.5, 0.3591], ["N", 0.0, 0.8333, 0.3591], ["N", 1.0, 0.3333, 0.3591], ["H", 0.3333, 1.0, 0.3376], ["H", 0.1667, 0.1667, 0.3376], ["H", 0.3333, 0.5, 0.3376], ["H", 0.5, 0.8333, 0.3376], ["H", 0.6667, 0.6667, 0.3376], ["H", 0.6667, 0.1667, 0.3376], ["H", 0.8333, 0.5, 0.3376], ["H", 0.0, 0.8333, 0.3376], ["H", 1.0, 0.3333, 0.3376], ["Ga", 0.9971, 0.4944, 0.0016], ["Ga", 0.1673, 0.8337, 0.0011], ["Ga", 0.0005, 0.9964, 0.9995], ["Ga", 0.1654, 0.3286, 0.001], ["Ga", 0.3356, 0.6641, 0.001], ["Ga", 0.3338, 0.1632, 0.9979], ["Ga", 0.5041, 0.4974, 0.0012], ["Ga", 0.6671, 0.8309, 0.9988], ["Ga", 0.5007, 0.9973, 0.9981], ["Ga", 0.6661, 0.3294, 0.9989], ["Ga", 0.8328, 0.6627, 0.999], ["Ga", 0.8336, 0.1631, 0.9991], ["N", 0.1666, 0.6641, 0.0135], ["N", 0.336, 0.9987, 0.0134], ["N", 0.1676, 0.1621, 0.0133], ["N", 0.3344, 0.4963, 0.0138], ["N", 0.5012, 0.8321, 0.0132], ["N", 0.4998, 0.3278, 0.0133], ["N", 0.6681, 0.6663, 0.0138], ["N", 0.8345, 0.9978, 0.0131], ["N", 0.6675, 0.1643, 0.0128], ["N", 0.8305, 0.496, 0.0136], ["N", 0.9982, 0.8298, 0.0136], ["N", 0.999, 0.3288, 0.0141], ["Ga", 0.1668, 0.6666, 0.0547], ["Ga", 0.3345, 0.0005, 0.0542], ["Ga", 0.1672, 0.1656, 0.0543], ["Ga", 0.3336, 0.4995, 0.0548], ["Ga", 0.5008, 0.834, 0.0542], ["Ga", 0.4999, 0.3318, 0.0543], ["Ga", 0.6673, 0.6673, 0.0545], ["Ga", 0.8336, 0.9998, 0.0541], ["Ga", 0.6668, 0.1664, 0.054], ["Ga", 0.8323, 0.4995, 0.0545], ["Ga", 0.9993, 0.8328, 0.0545], ["Ga", 0.9995, 0.3322, 0.0548], ["N", 0.0, 0.5, 0.0683], ["N", 0.1667, 0.8333, 0.0683], ["N", 0.0, 0.0, 0.0683], ["N", 0.1667, 0.3333, 0.0683], ["N", 0.3333, 0.6667, 0.0683], ["N", 0.3333, 0.1667, 0.0683], ["N", 0.5, 0.5, 0.0683], ["N", 0.6667, 0.8333, 0.0683], ["N", 0.5, 0.0, 0.0683], ["N", 0.6667, 0.3333, 0.0683], ["N", 0.8333, 0.6667, 0.0683], ["N", 0.8333, 0.1667, 0.0683], ["Ga", 0.0, 0.5, 0.1095], ["Ga", 0.1667, 0.8333, 0.1095], ["Ga", 0.0, 0.0, 0.1095], ["Ga", 0.1667, 0.3333, 0.1095], ["Ga", 0.3333, 0.6667, 0.1095], ["Ga", 0.3333, 0.1667, 0.1095], ["Ga", 0.5, 0.5, 0.1095], ["Ga", 0.6667, 0.8333, 0.1095], ["Ga", 0.5, 0.0, 0.1095], ["Ga", 0.6667, 0.3333, 0.1095], ["Ga", 0.8333, 0.6667, 0.1095], ["Ga", 0.8333, 0.1667, 0.1095], ["N", 0.1667, 0.6667, 0.123], ["N", 0.3333, 1.0, 0.123], ["N", 0.1667, 0.1667, 0.123], ["N", 0.3333, 0.5, 0.123], ["N", 0.5, 0.8333, 0.123], ["N", 0.5, 0.3333, 0.123], ["N", 0.6667, 0.6667, 0.123], ["N", 0.8333, 1.0, 0.123], ["N", 0.6667, 0.1667, 0.123], ["N", 0.8333, 0.5, 0.123], ["N", 0.0, 0.8333, 0.123], ["N", 1.0, 0.3333, 0.123], ["Ga", 0.1667, 0.6667, 0.1643], ["Ga", 0.3333, 1.0, 0.1643], ["Ga", 0.1667, 0.1667, 0.1643], ["Ga", 0.3333, 0.5, 0.1643], ["Ga", 0.5, 0.8333, 0.1643], ["Ga", 0.5, 0.3333, 0.1643], ["Ga", 0.6667, 0.6667, 0.1643], ["Ga", 0.8333, 1.0, 0.1643], ["Ga", 0.6667, 0.1667, 0.1643], ["Ga", 0.8333, 0.5, 0.1643], ["Ga", 0.0, 0.8333, 0.1643], ["Ga", 1.0, 0.3333, 0.1643], ["N", 0.0, 0.5, 0.1778], ["N", 0.1667, 0.8333, 0.1778], ["N", 0.0, 0.0, 0.1778], ["N", 0.1667, 0.3333, 0.1778], ["N", 0.3333, 0.6667, 0.1778], ["N", 0.3333, 0.1667, 0.1778], ["N", 0.5, 0.5, 0.1778], ["N", 0.6667, 0.8333, 0.1778], ["N", 0.5, 0.0, 0.1778], ["N", 0.6667, 0.3333, 0.1778], ["N", 0.8333, 0.6667, 0.1778], ["N", 0.8333, 0.1667, 0.1778], ["Ga", 0.0, 0.5, 0.2191], ["Ga", 0.1667, 0.8333, 0.2191], ["Ga", 0.0, 0.0, 0.2191], ["Ga", 0.1667, 0.3333, 0.2191], ["Ga", 0.3333, 0.6667, 0.2191], ["Ga", 0.3333, 0.1667, 0.2191], ["Ga", 0.5, 0.5, 0.2191], ["Ga", 0.6667, 0.8333, 0.2191], ["Ga", 0.5, 0.0, 0.2191], ["Ga", 0.6667, 0.3333, 0.2191], ["Ga", 0.8333, 0.6667, 0.2191], ["Ga", 0.8333, 0.1667, 0.2191], ["N", 0.1667, 0.6667, 0.2325], ["N", 0.3333, 1.0, 0.2325], ["N", 0.1667, 0.1667, 0.2325], ["N", 0.3333, 0.5, 0.2325], ["N", 0.5, 0.8333, 0.2325], ["N", 0.5, 0.3333, 0.2325], ["N", 0.6667, 0.6667, 0.2325], ["N", 0.8333, 1.0, 0.2325], ["N", 0.6667, 0.1667, 0.2325], ["N", 0.8333, 0.5, 0.2325], ["N", 0.0, 0.8333, 0.2325], ["N", 1.0, 0.3333, 0.2325], ["H", 0.3333, 1.0, 0.2541], ["H", 0.1667, 0.1667, 0.2541], ["H", 0.3333, 0.5, 0.2541], ["H", 0.5, 0.8333, 0.2541], ["H", 0.6667, 0.6667, 0.2541], ["H", 0.6667, 0.1667, 0.2541], ["H", 0.8333, 0.5, 0.2541], ["H", 0.0, 0.8333, 0.2541], ["H", 1.0, 0.3333, 0.2541], ["O", 0.1277, 0.1057, 0.7429], ["In", 0.313, 0.2454, 0.8801], ["In", 0.6595, 0.6714, 0.6545], ["O", 0.7384, 0.4361, 0.7321], ["O", 0.5774, 0.6142, 0.8444], ["O", 0.852, 0.3485, 0.6782], ["O", 0.6692, 0.8391, 0.6306], ["O", 0.9982, 0.3173, 0.9097], ["O", 0.3407, 0.6818, 0.6299], ["O", 0.5164, 0.8417, 0.9002], ["O", 0.6003, 0.0497, 0.7382], ["O", 0.3328, 0.147, 0.9594], ["O", 0.1611, 0.0788, 0.851], ["O", 0.6972, 0.2215, 0.8516], ["O", 0.9164, 0.0988, 0.8541], ["O", 0.3666, 0.9331, 0.8418], ["In", 0.1289, 0.2728, 0.7209], ["O", 0.3465, 0.6633, 0.861], ["O", 0.58, 0.4705, 0.7916], ["In", 0.2765, 0.1307, 0.7735], ["In", 0.8255, 0.8162, 0.9366], ["O", 0.3247, 0.1697, 0.63], ["O", 0.4879, 0.7557, 0.7433], ["In", 0.4422, 0.9061, 0.7673], ["O", 0.9866, 0.3956, 0.8562], ["In", 0.1691, 0.4761, 0.8796], ["In", 0.8762, 0.0425, 0.6568], ["O", 0.0464, 0.1442, 0.6854], ["O", 0.1662, 0.3238, 0.9622], ["O", 0.8511, 0.8286, 0.6796], ["O", 0.9927, 0.9891, 0.63], ["In", 0.654, 0.9137, 0.7172], ["O", 0.9664, 0.794, 0.7397], ["In", 0.444, 0.0614, 0.7162], ["O", 0.9244, 0.8085, 0.8502], ["O", 0.8421, 0.9947, 0.9119], ["In", 0.3254, 0.83, 0.884], ["In", 0.0068, 0.829, 0.6523], ["O", 0.4679, 0.2881, 0.8484], ["O", 0.1775, 0.8482, 0.6299], ["In", 0.835, 0.4992, 0.6544], ["O", 0.17, 0.3563, 0.6308], ["O", 0.993, 0.4913, 0.9629], ["O", 0.8363, 0.9434, 0.7329], ["In", 0.9059, 0.4456, 0.8223], ["O", 0.7978, 0.5172, 0.8498], ["In", 0.0178, 0.9673, 0.7099], ["O", 0.0051, 0.5273, 0.6285], ["In", 0.9479, 0.6578, 0.882], ["O", 0.0875, 0.5981, 0.7408], ["In", 0.6816, 0.1843, 0.6566], ["O", 0.3285, 0.6511, 0.9619], ["In", 0.6471, 0.3539, 0.8744], ["O", 0.678, 0.658, 0.9084], ["O", 0.5042, 0.0146, 0.6309], ["O", 0.1143, 0.9298, 0.7912], ["O", 0.3477, 0.3808, 0.6918], ["In", 0.3334, 0.0164, 0.6545], ["O", 0.2557, 0.735, 0.7883], ["In", 0.8736, 0.2153, 0.775], ["O", 0.8311, 0.666, 0.63], ["O", 0.3922, 0.588, 0.7979], ["In", 0.8464, 0.3401, 0.9361], ["O", 0.5853, 0.5744, 0.7287], ["In", 0.1705, 0.9846, 0.9344], ["In", 0.3397, 0.485, 0.9441], ["O", 0.2595, 0.2733, 0.7981], ["O", 0.8394, 0.165, 0.96], ["O", 0.6741, 0.8369, 0.9603], ["In", 0.1483, 0.8987, 0.8352], ["In", 0.086, 0.205, 0.8262], ["O", 0.6659, 0.3275, 0.9591], ["In", 0.4211, 0.4279, 0.8241], ["O", 0.1632, 0.8312, 0.9623], ["O", 0.97, 0.6421, 0.6881], ["O", 0.9156, 0.6097, 0.7981], ["O", 0.5574, 0.9321, 0.8034], ["In", 0.5311, 0.3761, 0.7065], ["O", 0.503, 0.1895, 0.6805], ["In", 0.4937, 0.1485, 0.9341], ["In", 0.1622, 0.5244, 0.6499], ["In", 0.1805, 0.7507, 0.7053], ["O", 0.3304, 0.9971, 0.907], ["O", 0.751, 0.7627, 0.7884], ["O", 0.8212, 0.654, 0.9606], ["In", 0.8425, 0.2025, 0.8774], ["O", 0.9929, 0.8345, 0.9085], ["In", 0.6489, 0.9718, 0.9325], ["In", 0.0111, 0.1679, 0.9365], ["O", 0.689, 0.0145, 0.6773], ["In", 0.6584, 0.4947, 0.9351], ["O", 0.5053, 0.3156, 0.9078], ["O", 0.7437, 0.2774, 0.7934], ["In", 0.1605, 0.6625, 0.9458], ["O", 0.1454, 0.1347, 0.9081], ["O", 0.2711, 0.4495, 0.7421], ["O", 0.6799, 0.3363, 0.6298], ["In", 0.7993, 0.6499, 0.7157], ["O", 0.212, 0.5763, 0.6908], ["O", 0.9481, 0.2772, 0.7345], ["In", 0.4998, 0.8435, 0.6543], ["O", 0.2819, 0.8989, 0.7395], ["O", 0.1606, 0.9353, 0.6849], ["O", 0.8298, 0.1635, 0.63], ["In", 0.2048, 0.5296, 0.7739], ["In", 0.3967, 0.5875, 0.7112], ["O", 0.2412, 0.3601, 0.8528], ["O", 0.4974, 0.5053, 0.6306], ["In", 0.9257, 0.928, 0.7717], ["In", 0.7677, 0.656, 0.8235], ["O", 0.4446, 0.2324, 0.739], ["In", 0.326, 0.3333, 0.65], ["O", 0.5466, 0.7294, 0.6838], ["O", 0.5126, 0.002, 0.9595], ["O", 0.4515, 0.1157, 0.7861], ["In", 0.5603, 0.6348, 0.7702], ["O", 0.037, 0.3893, 0.797], ["O", 0.3453, 0.4792, 0.9017], ["O", 0.3795, 0.8902, 0.6837], ["O", 0.5054, 0.4893, 0.9626], ["O", 0.6885, 0.1675, 0.9111], ["In", 0.0748, 0.7374, 0.771], ["In", 0.9199, 0.4348, 0.7177], ["In", 0.395, 0.7564, 0.8231], ["In", 0.617, 0.3295, 0.7699], ["O", 0.682, 0.5244, 0.6791], ["O", 0.8105, 0.4756, 0.9071], ["O", 0.1248, 0.7298, 0.857], ["O", 0.004, 0.9925, 0.96], ["In", 0.544, 0.1023, 0.8239], ["In", 0.5247, 0.6663, 0.8839], ["O", 0.1598, 0.6399, 0.9041], ["In", 0.9731, 0.978, 0.8784], ["O", 0.942, 0.0956, 0.7929]]}, "structure_after_r2scan": {"lattice_angstrom": [[9.567, 5.524, 0.0], [-9.567, 5.524, 0.0], [0.0, 0.0, 47.426]], "sites_fractional": [["Ga", 0.9987, 0.504, 0.5903], ["Ga", 0.1681, 0.8349, 0.5914], ["Ga", 1.0, 0.002, 0.5918], ["Ga", 0.1649, 0.3377, 0.5912], ["Ga", 0.336, 0.6713, 0.5911], ["Ga", 0.3323, 0.169, 0.5906], ["Ga", 0.5001, 0.5033, 0.5914], ["Ga", 0.6692, 0.8384, 0.5915], ["Ga", 0.5018, 0.0055, 0.5912], ["Ga", 0.6665, 0.3352, 0.5917], ["Ga", 0.8333, 0.6687, 0.5905], ["Ga", 0.8332, 0.1694, 0.592], ["N", 0.1684, 0.6696, 0.5777], ["N", 0.3341, 0.0029, 0.578], ["N", 0.1655, 0.1704, 0.5783], ["N", 0.3336, 0.5032, 0.5779], ["N", 0.5023, 0.8385, 0.5783], ["N", 0.5, 0.3361, 0.5782], ["N", 0.6668, 0.6701, 0.5782], ["N", 0.8348, 0.0036, 0.578], ["N", 0.6674, 0.1697, 0.5778], ["N", 0.8317, 0.5022, 0.5775], ["N", 0.0011, 0.8354, 0.5781], ["N", 0.9989, 0.3365, 0.5781], ["Ga", 0.1671, 0.6672, 0.5367], ["Ga", 0.3336, 0.0003, 0.5368], ["Ga", 0.1662, 0.1672, 0.537], ["Ga", 0.3334, 0.5003, 0.5369], ["Ga", 0.5004, 0.8341, 0.537], ["Ga", 0.5004, 0.3339, 0.537], ["Ga", 0.6666, 0.6671, 0.5369], ["Ga", 0.8337, 0.0006, 0.537], ["Ga", 0.667, 0.1671, 0.5369], ["Ga", 0.8329, 0.5001, 0.5366], ["Ga", 0.0003, 0.8338, 0.5369], ["Ga", 0.9997, 0.3334, 0.5369], ["N", 0.0, 0.5, 0.5234], ["N", 0.1667, 0.8333, 0.5234], ["N", 0.0, 0.0, 0.5234], ["N", 0.1667, 0.3333, 0.5234], ["N", 0.3333, 0.6667, 0.5234], ["N", 0.3333, 0.1667, 0.5234], ["N", 0.5, 0.5, 0.5234], ["N", 0.6667, 0.8333, 0.5234], ["N", 0.5, 0.0, 0.5234], ["N", 0.6667, 0.3333, 0.5234], ["N", 0.8333, 0.6667, 0.5234], ["N", 0.8333, 0.1667, 0.5234], ["Ga", 0.0, 0.5, 0.4821], ["Ga", 0.1667, 0.8333, 0.4821], ["Ga", 0.0, 0.0, 0.4821], ["Ga", 0.1667, 0.3333, 0.4821], ["Ga", 0.3333, 0.6667, 0.4821], ["Ga", 0.3333, 0.1667, 0.4821], ["Ga", 0.5, 0.5, 0.4821], ["Ga", 0.6667, 0.8333, 0.4821], ["Ga", 0.5, 0.0, 0.4821], ["Ga", 0.6667, 0.3333, 0.4821], ["Ga", 0.8333, 0.6667, 0.4821], ["Ga", 0.8333, 0.1667, 0.4821], ["N", 0.1667, 0.6667, 0.4686], ["N", 0.3333, 1.0, 0.4686], ["N", 0.1667, 0.1667, 0.4686], ["N", 0.3333, 0.5, 0.4686], ["N", 0.5, 0.8333, 0.4686], ["N", 0.5, 0.3333, 0.4686], ["N", 0.6667, 0.6667, 0.4686], ["N", 0.8333, 1.0, 0.4686], ["N", 0.6667, 0.1667, 0.4686], ["N", 0.8333, 0.5, 0.4686], ["N", 0.0, 0.8333, 0.4686], ["N", 1.0, 0.3333, 0.4686], ["Ga", 0.1667, 0.6667, 0.4273], ["Ga", 0.3333, 1.0, 0.4273], ["Ga", 0.1667, 0.1667, 0.4273], ["Ga", 0.3333, 0.5, 0.4273], ["Ga", 0.5, 0.8333, 0.4273], ["Ga", 0.5, 0.3333, 0.4273], ["Ga", 0.6667, 0.6667, 0.4273], ["Ga", 0.8333, 1.0, 0.4273], ["Ga", 0.6667, 0.1667, 0.4273], ["Ga", 0.8333, 0.5, 0.4273], ["Ga", 0.0, 0.8333, 0.4273], ["Ga", 1.0, 0.3333, 0.4273], ["N", 0.0, 0.5, 0.4138], ["N", 0.1667, 0.8333, 0.4138], ["N", 0.0, 0.0, 0.4138], ["N", 0.1667, 0.3333, 0.4138], ["N", 0.3333, 0.6667, 0.4138], ["N", 0.3333, 0.1667, 0.4138], ["N", 0.5, 0.5, 0.4138], ["N", 0.6667, 0.8333, 0.4138], ["N", 0.5, 0.0, 0.4138], ["N", 0.6667, 0.3333, 0.4138], ["N", 0.8333, 0.6667, 0.4138], ["N", 0.8333, 0.1667, 0.4138], ["Ga", 0.0, 0.5, 0.3726], ["Ga", 0.1667, 0.8333, 0.3726], ["Ga", 0.0, 0.0, 0.3726], ["Ga", 0.1667, 0.3333, 0.3726], ["Ga", 0.3333, 0.6667, 0.3726], ["Ga", 0.3333, 0.1667, 0.3726], ["Ga", 0.5, 0.5, 0.3726], ["Ga", 0.6667, 0.8333, 0.3726], ["Ga", 0.5, 0.0, 0.3726], ["Ga", 0.6667, 0.3333, 0.3726], ["Ga", 0.8333, 0.6667, 0.3726], ["Ga", 0.8333, 0.1667, 0.3726], ["N", 0.1667, 0.6667, 0.3591], ["N", 0.3333, 1.0, 0.3591], ["N", 0.1667, 0.1667, 0.3591], ["N", 0.3333, 0.5, 0.3591], ["N", 0.5, 0.8333, 0.3591], ["N", 0.5, 0.3333, 0.3591], ["N", 0.6667, 0.6667, 0.3591], ["N", 0.8333, 1.0, 0.3591], ["N", 0.6667, 0.1667, 0.3591], ["N", 0.8333, 0.5, 0.3591], ["N", 0.0, 0.8333, 0.3591], ["N", 1.0, 0.3333, 0.3591], ["H", 0.3333, 1.0, 0.3376], ["H", 0.1667, 0.1667, 0.3376], ["H", 0.3333, 0.5, 0.3376], ["H", 0.5, 0.8333, 0.3376], ["H", 0.6667, 0.6667, 0.3376], ["H", 0.6667, 0.1667, 0.3376], ["H", 0.8333, 0.5, 0.3376], ["H", 0.0, 0.8333, 0.3376], ["H", 1.0, 0.3333, 0.3376], ["Ga", 0.9971, 0.4952, 0.0016], ["Ga", 0.1667, 0.8333, 0.0013], ["Ga", 1.0, 0.9965, 1.0], ["Ga", 0.1646, 0.3284, 0.0014], ["Ga", 0.3342, 0.6646, 0.0009], ["Ga", 0.3332, 0.1628, 0.9985], ["Ga", 0.5033, 0.4974, 0.0016], ["Ga", 0.6668, 0.831, 0.9997], ["Ga", 0.5, 0.9972, 0.9988], ["Ga", 0.6655, 0.3296, 0.9996], ["Ga", 0.8322, 0.6626, 0.9995], ["Ga", 0.8334, 0.1634, 0.9998], ["N", 0.166, 0.6642, 0.0136], ["N", 0.335, 0.9982, 0.0136], ["N", 0.1672, 0.1623, 0.0135], ["N", 0.3338, 0.497, 0.0136], ["N", 0.5003, 0.8315, 0.0132], ["N", 0.4993, 0.3281, 0.0135], ["N", 0.6677, 0.6659, 0.014], ["N", 0.8344, 0.9981, 0.0135], ["N", 0.667, 0.1643, 0.0131], ["N", 0.8306, 0.4962, 0.0137], ["N", 0.9979, 0.8298, 0.0136], ["N", 0.9989, 0.3297, 0.0142], ["Ga", 0.1667, 0.6666, 0.0548], ["Ga", 0.3343, 0.0004, 0.0544], ["Ga", 0.167, 0.1656, 0.0545], ["Ga", 0.3335, 0.4997, 0.0548], ["Ga", 0.5005, 0.8338, 0.0544], ["Ga", 0.4997, 0.332, 0.0545], ["Ga", 0.6673, 0.6672, 0.0547], ["Ga", 0.8336, 0.9999, 0.0545], ["Ga", 0.6667, 0.1664, 0.0543], ["Ga", 0.8324, 0.4996, 0.0547], ["Ga", 0.9992, 0.8328, 0.0546], ["Ga", 0.9995, 0.3325, 0.055], ["N", 0.0, 0.5, 0.0683], ["N", 0.1667, 0.8333, 0.0683], ["N", 0.0, 0.0, 0.0683], ["N", 0.1667, 0.3333, 0.0683], ["N", 0.3333, 0.6667, 0.0683], ["N", 0.3333, 0.1667, 0.0683], ["N", 0.5, 0.5, 0.0683], ["N", 0.6667, 0.8333, 0.0683], ["N", 0.5, 0.0, 0.0683], ["N", 0.6667, 0.3333, 0.0683], ["N", 0.8333, 0.6667, 0.0683], ["N", 0.8333, 0.1667, 0.0683], ["Ga", 0.0, 0.5, 0.1095], ["Ga", 0.1667, 0.8333, 0.1095], ["Ga", 0.0, 0.0, 0.1095], ["Ga", 0.1667, 0.3333, 0.1095], ["Ga", 0.3333, 0.6667, 0.1095], ["Ga", 0.3333, 0.1667, 0.1095], ["Ga", 0.5, 0.5, 0.1095], ["Ga", 0.6667, 0.8333, 0.1095], ["Ga", 0.5, 0.0, 0.1095], ["Ga", 0.6667, 0.3333, 0.1095], ["Ga", 0.8333, 0.6667, 0.1095], ["Ga", 0.8333, 0.1667, 0.1095], ["N", 0.1667, 0.6667, 0.123], ["N", 0.3333, 1.0, 0.123], ["N", 0.1667, 0.1667, 0.123], ["N", 0.3333, 0.5, 0.123], ["N", 0.5, 0.8333, 0.123], ["N", 0.5, 0.3333, 0.123], ["N", 0.6667, 0.6667, 0.123], ["N", 0.8333, 1.0, 0.123], ["N", 0.6667, 0.1667, 0.123], ["N", 0.8333, 0.5, 0.123], ["N", 0.0, 0.8333, 0.123], ["N", 1.0, 0.3333, 0.123], ["Ga", 0.1667, 0.6667, 0.1643], ["Ga", 0.3333, 1.0, 0.1643], ["Ga", 0.1667, 0.1667, 0.1643], ["Ga", 0.3333, 0.5, 0.1643], ["Ga", 0.5, 0.8333, 0.1643], ["Ga", 0.5, 0.3333, 0.1643], ["Ga", 0.6667, 0.6667, 0.1643], ["Ga", 0.8333, 1.0, 0.1643], ["Ga", 0.6667, 0.1667, 0.1643], ["Ga", 0.8333, 0.5, 0.1643], ["Ga", 0.0, 0.8333, 0.1643], ["Ga", 1.0, 0.3333, 0.1643], ["N", 0.0, 0.5, 0.1778], ["N", 0.1667, 0.8333, 0.1778], ["N", 0.0, 0.0, 0.1778], ["N", 0.1667, 0.3333, 0.1778], ["N", 0.3333, 0.6667, 0.1778], ["N", 0.3333, 0.1667, 0.1778], ["N", 0.5, 0.5, 0.1778], ["N", 0.6667, 0.8333, 0.1778], ["N", 0.5, 0.0, 0.1778], ["N", 0.6667, 0.3333, 0.1778], ["N", 0.8333, 0.6667, 0.1778], ["N", 0.8333, 0.1667, 0.1778], ["Ga", 0.0, 0.5, 0.2191], ["Ga", 0.1667, 0.8333, 0.2191], ["Ga", 0.0, 0.0, 0.2191], ["Ga", 0.1667, 0.3333, 0.2191], ["Ga", 0.3333, 0.6667, 0.2191], ["Ga", 0.3333, 0.1667, 0.2191], ["Ga", 0.5, 0.5, 0.2191], ["Ga", 0.6667, 0.8333, 0.2191], ["Ga", 0.5, 0.0, 0.2191], ["Ga", 0.6667, 0.3333, 0.2191], ["Ga", 0.8333, 0.6667, 0.2191], ["Ga", 0.8333, 0.1667, 0.2191], ["N", 0.1667, 0.6667, 0.2325], ["N", 0.3333, 1.0, 0.2325], ["N", 0.1667, 0.1667, 0.2325], ["N", 0.3333, 0.5, 0.2325], ["N", 0.5, 0.8333, 0.2325], ["N", 0.5, 0.3333, 0.2325], ["N", 0.6667, 0.6667, 0.2325], ["N", 0.8333, 1.0, 0.2325], ["N", 0.6667, 0.1667, 0.2325], ["N", 0.8333, 0.5, 0.2325], ["N", 0.0, 0.8333, 0.2325], ["N", 1.0, 0.3333, 0.2325], ["H", 0.3333, 1.0, 0.2541], ["H", 0.1667, 0.1667, 0.2541], ["H", 0.3333, 0.5, 0.2541], ["H", 0.5, 0.8333, 0.2541], ["H", 0.6667, 0.6667, 0.2541], ["H", 0.6667, 0.1667, 0.2541], ["H", 0.8333, 0.5, 0.2541], ["H", 0.0, 0.8333, 0.2541], ["H", 1.0, 0.3333, 0.2541], ["O", 0.114, 0.1056, 0.7434], ["In", 0.3085, 0.2307, 0.8799], ["In", 0.6564, 0.671, 0.6543], ["O", 0.7297, 0.4376, 0.7332], ["O", 0.5687, 0.6048, 0.846], ["O", 0.8398, 0.3476, 0.6798], ["O", 0.668, 0.8408, 0.6309], ["O", 0.9967, 0.3189, 0.9101], ["O", 0.3383, 0.6799, 0.6301], ["O", 0.519, 0.8424, 0.9018], ["O", 0.5859, 0.0469, 0.7381], ["O", 0.3318, 0.146, 0.96], ["O", 0.1541, 0.0662, 0.8515], ["O", 0.6644, 0.1896, 0.8569], ["O", 0.9128, 0.0946, 0.8556], ["O", 0.3445, 0.9241, 0.8441], ["In", 0.1103, 0.2713, 0.7219], ["O", 0.3411, 0.6662, 0.8622], ["O", 0.5723, 0.4736, 0.7923], ["In", 0.2658, 0.1308, 0.7732], ["In", 0.8241, 0.8142, 0.9371], ["O", 0.3236, 0.1693, 0.6298], ["O", 0.4753, 0.7534, 0.7438], ["In", 0.4335, 0.909, 0.7679], ["O", 0.9757, 0.3895, 0.8569], ["In", 0.1622, 0.4742, 0.8794], ["In", 0.8673, 0.037, 0.6564], ["O", 0.0305, 0.1442, 0.6866], ["O", 0.1644, 0.3221, 0.9626], ["O", 0.8453, 0.8297, 0.6794], ["O", 0.991, 0.9894, 0.6305], ["In", 0.6423, 0.9126, 0.7174], ["O", 0.9564, 0.7953, 0.7393], ["In", 0.4296, 0.0588, 0.7161], ["O", 0.9157, 0.8016, 0.8511], ["O", 0.8407, 0.9927, 0.9128], ["In", 0.3403, 0.8409, 0.8859], ["In", 0.0036, 0.8283, 0.6528], ["O", 0.4609, 0.2782, 0.8475], ["O", 0.1738, 0.8469, 0.6302], ["In", 0.832, 0.4994, 0.6544], ["O", 0.1693, 0.3541, 0.6308], ["O", 0.9935, 0.4922, 0.9627], ["O", 0.8218, 0.9351, 0.733], ["In", 0.9387, 0.492, 0.8243], ["O", 0.7877, 0.513, 0.8496], ["In", 0.0097, 0.9681, 0.7098], ["O", 0.0009, 0.5219, 0.629], ["In", 0.9467, 0.652, 0.8819], ["O", 0.0789, 0.5988, 0.7402], ["In", 0.6768, 0.1835, 0.6568], ["O", 0.3213, 0.6501, 0.9615], ["In", 0.6414, 0.3509, 0.874], ["O", 0.6731, 0.6572, 0.9093], ["O", 0.5008, 0.0137, 0.6311], ["O", 0.1017, 0.931, 0.791], ["O", 0.3445, 0.3799, 0.6916], ["In", 0.3296, 0.0156, 0.6542], ["O", 0.2447, 0.7381, 0.7883], ["In", 0.8675, 0.2278, 0.7796], ["O", 0.8284, 0.6658, 0.6302], ["O", 0.3826, 0.5892, 0.7986], ["In", 0.8446, 0.3396, 0.9367], ["O", 0.5764, 0.5733, 0.7295], ["In", 0.1683, 0.9835, 0.9351], ["In", 0.3373, 0.4846, 0.9447], ["O", 0.2516, 0.2713, 0.7989], ["O", 0.8397, 0.1648, 0.9607], ["O", 0.6739, 0.8359, 0.9612], ["In", 0.1304, 0.882, 0.8341], ["In", 0.082, 0.1941, 0.8278], ["O", 0.6646, 0.3283, 0.9597], ["In", 0.4123, 0.4255, 0.8246], ["O", 0.1621, 0.8298, 0.9624], ["O", 0.9672, 0.6483, 0.687], ["O", 0.9018, 0.6158, 0.7958], ["O", 0.5399, 0.9321, 0.8052], ["In", 0.5259, 0.3746, 0.7069], ["O", 0.4962, 0.1885, 0.6808], ["In", 0.4946, 0.1506, 0.9348], ["In", 0.1603, 0.521, 0.6498], ["In", 0.1745, 0.7477, 0.7046], ["O", 0.3309, 0.001, 0.9076], ["O", 0.739, 0.7705, 0.7903], ["O", 0.8187, 0.652, 0.9609], ["In", 0.8346, 0.1982, 0.8778], ["O", 0.9917, 0.8294, 0.9086], ["In", 0.6521, 0.9745, 0.9342], ["In", 0.0105, 0.1682, 0.9367], ["O", 0.6817, 0.0133, 0.6776], ["In", 0.6554, 0.4931, 0.9353], ["O", 0.5, 0.314, 0.9077], ["O", 0.7276, 0.2771, 0.7967], ["In", 0.1556, 0.6623, 0.9441], ["O", 0.1423, 0.1306, 0.9084], ["O", 0.261, 0.4467, 0.7419], ["O", 0.6763, 0.3362, 0.6302], ["In", 0.7896, 0.6516, 0.7157], ["O", 0.2065, 0.5729, 0.691], ["O", 0.936, 0.2787, 0.7379], ["In", 0.4958, 0.8427, 0.6543], ["O", 0.269, 0.8961, 0.7396], ["O", 0.1586, 0.9418, 0.6852], ["O", 0.827, 0.1648, 0.6305], ["In", 0.201, 0.5361, 0.7728], ["In", 0.3911, 0.5832, 0.711], ["O", 0.2362, 0.3526, 0.8543], ["O", 0.4964, 0.506, 0.6305], ["In", 0.9135, 0.9315, 0.772], ["In", 0.7569, 0.6528, 0.8235], ["O", 0.4363, 0.2313, 0.7396], ["In", 0.3273, 0.3337, 0.6498], ["O", 0.5411, 0.7276, 0.6839], ["O", 0.5107, 0.0014, 0.9601], ["O", 0.4364, 0.1116, 0.7867], ["In", 0.5526, 0.6377, 0.7709], ["O", 0.0351, 0.4088, 0.7975], ["O", 0.3384, 0.4891, 0.9026], ["O", 0.3722, 0.887, 0.6839], ["O", 0.5032, 0.4881, 0.9629], ["O", 0.6872, 0.1655, 0.9131], ["In", 0.067, 0.7424, 0.7694], ["In", 0.9074, 0.4313, 0.7191], ["In", 0.376, 0.7537, 0.8236], ["In", 0.6088, 0.3297, 0.7712], ["O", 0.6773, 0.5244, 0.6796], ["O", 0.806, 0.4724, 0.9071], ["O", 0.0858, 0.6838, 0.8469], ["O", 0.0025, 0.9915, 0.9604], ["In", 0.5249, 0.1037, 0.8253], ["In", 0.5209, 0.6652, 0.8845], ["O", 0.1485, 0.655, 0.9013], ["In", 0.9674, 0.9712, 0.8794], ["O", 0.9366, 0.1017, 0.794]]}, "definitions": "The barrier for holes is the channel's valence edge less the insulator's, and that for electrons is the insulator's conduction edge less the channel's. By our own rule, the glass's valence edge passes over one filled level for every 20 anions, which in oxides usually puts it 0.2 to 0.7 eV under the highest, and with nitrogen can put it further. Its conduction edge passes over up to as many empty levels that are spread over fewer than ten atoms.", "run_times": ["r²SCAN and HSE06 on the channel's crystal (4 atoms): 11 s on 16 vCPUs (Intel Xeon).", "melt, quench and vibrations of the glass with PET-MAD, 6 runs (115 atoms): 1,498 to 3,510 s each on 4 vCPUs (AMD EPYC, Intel Xeon).", "r²SCAN relaxation of the glass in the DFT code, 6 runs (115 atoms): 99 to 531 s each on 16 vCPUs (AMD EPYC, Intel Xeon).", "levels of the glass in the DFT code, once with HSE06 and twice with dielectric-dependent PBE0, 6 runs (115 atoms): 359 to 813 s each on 16 vCPUs (AMD EPYC, Intel Xeon).", "melt and quench of the insulator on the channel with PET-MAD, 10 runs (302 atoms): 942 to 2,006 s each on 16 vCPUs (AMD EPYC, Intel Xeon).", "r²SCAN relaxation of the stack in the DFT code, 10 runs (392 atoms): 394 to 860 s each on 16 vCPUs (AMD EPYC, Intel Xeon)."]}